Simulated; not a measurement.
{"material": "amorphous Ga₀.₈Nb₀.₂O₁.₇ on monolayer MoS₂", "family": "amorphous insulators on monolayer channels", "design": {"channel": "MoS2", "host": "Ga", "guest": "Nb", "share": 0.2, "nitrogen": 0}, "what": "one periodic stack of amorphous Ga₀.₈Nb₀.₂O₁.₇ and monolayer MoS₂, with two interfaces", "formula": "Ga40Mo12Nb10H8O89S24", "method": "A stack is periodic, with one perfect trigonal prismatic sheet of 12 formula units between the two faces of a film of the insulator. The film was melted and quenched alone by the learned potential PET-MAD, with every mass set to 25 u, and four hydrogens on each face, which extra anions balance (two H₂O in an oxide). Restraints kept it within 21 Å, the anions apart, and each hydrogen on an anion near its face. That potential, with D3's dispersion, laid the sheet on the film and set the stack's height. Then r²SCAN+rVV10 relaxed its atoms for up to about eight steps at Γ, and r²SCAN at one other k-point lined up the sheet and the film's middle by the potentials at their atoms. The insulator's edges are medians over 6 cells of the glass alone, which PET-MAD quenched and r²SCAN relaxed. They are from PBE0 with 1/ε∞ of exact exchange, in one snapshot of PET-MAD's zero-point and 300 K vibrations. The sheet is cut from the 2H crystal, as r²SCAN+rVV10 relaxes that. Its edges are the free sheet's in HSE06, each moved as spin–orbit coupling moves r²SCAN's. The code is our DFT code, but for the crystal, the spin–orbit shifts and the glass's ε∞, which are VASP's.", "check_against_measurements": {"summary": "This method failed its check, against 20 barriers for holes by photoemission on MoS₂ and WS₂ of one or more layers. A change of insulator was 1.31 eV off (root mean square), where 0.5 was allowed and predicting no change gives 1.28. The values were 1.0 eV off, and the worst, one each of TiO₂ and ZnO, 2.5 eV. Three changes of channel on silica were 0.95 eV off, against 0.57. Six conduction edges by internal photoemission were from 0.4 eV too low to 1.4 eV too high. These figures are from before hydrogen was tethered to the anions in the melt. The channel's gap, which the barrier for electrons subtracts, is unchecked, as are the density, the permittivity and the bonds.", "properties": {}}, "caveats": ["The barriers rest on the dipoles of the film's faces, which the potential and the assumed amount of hydrogen set, and the standard errors leave that out. The potential feels no long-range field, and nothing keeps a film unpolarised. So a stack's barriers are for the film's middle, between faces whose own can differ by 2 eV. An insulator that is grown on a sheet may meet it quite differently, and its screening of the sheet's gap isn't included.", "A stack has a gap if r²SCAN gives it over 0.3 eV at its one k-point. The others are averaged in, and the mean is unsound if they are the majority.", "By our own rule, a cell is partly crystallised if its cations' strongest Bragg peak is over half a perfect crystal's. Glassy ones have 0.15 to 0.4 of it, and some lie between.", "The hybrid's gaps of these glasses can miss those of real films by about 2 eV either way. Silica's is 9.9 eV against a measured 8.9 (Afanas'ev and Stesmans, 2000).", "The quick quench leaves defects in some films, such as molecules of water, or silicon with under four anions."], "this_stack": {"electron_barrier_ev": 0.697, "hole_barrier_ev": 2.622, "r2scan_gap_at_one_k_point_ev": 2.127}, "mean_of_all_stacks": {"electron_barrier_ev": 0.733, "hole_barrier_ev": 2.585, "percent_with_a_gap": 100.0}, "partly_crystallised": false, "strongest_bragg_peak_of_the_cations": 0.241, "closest_pair_across_without_hydrogen": {"atoms": "S–O", "angstrom": 3.03}, "hydrogens_on_no_anion": 0, "oxygens_with_two_or_more_hydrogens": 0, "quench_ps": 14.7, "structure_from_learned_potential": {"lattice_angstrom": [[11.0, 0.0, 0.0], [-5.5, 9.526, 0.0], [0.0, 0.0, 26.973]], "sites_fractional": [["Mo", 0.1682, 0.6503, 0.0577], ["S", 0.836, 0.3177, 0.9998], ["S", 0.8361, 0.3173, 0.1145], ["Mo", 0.3349, 0.9831, 0.0579], ["S", 0.0018, 0.6509, 0.0003], ["S", 0.002, 0.6501, 0.1155], ["Mo", 0.1692, 0.1502, 0.0579], ["S", 0.8366, 0.8163, 0.0011], ["S", 0.8359, 0.8178, 0.1161], ["Mo", 0.3349, 0.4829, 0.0581], ["S", 0.0028, 0.1503, 0.0], ["S", 0.0019, 0.1509, 0.1151], ["Mo", 0.5009, 0.815, 0.0575], ["S", 0.1693, 0.4846, 0.0001], ["S", 0.1679, 0.4839, 0.1153], ["Mo", 0.5026, 0.317, 0.0581], ["S", 0.1678, 0.9826, 0.0004], ["S", 0.1692, 0.9842, 0.1158], ["Mo", 0.6691, 0.6494, 0.0587], ["S", 0.3362, 0.3172, 0.0004], ["S", 0.3357, 0.3169, 0.1157], ["Mo", 0.8359, 0.983, 0.0576], ["S", 0.5028, 0.6483, 0.0012], ["S", 0.5007, 0.6494, 0.1158], ["Mo", 0.6691, 0.1498, 0.0571], ["S", 0.3346, 0.8167, 0.0001], ["S", 0.3352, 0.8167, 0.1154], ["Mo", 0.8354, 0.4838, 0.0578], ["S", 0.5017, 0.1503, 0.0002], ["S", 0.5032, 0.1499, 0.1152], ["Mo", 0.0024, 0.8168, 0.0584], ["S", 0.6689, 0.4838, 0.0006], ["S", 0.669, 0.4827, 0.1159], ["Mo", 0.0025, 0.3173, 0.0574], ["S", 0.6686, 0.9817, 0.9996], ["S", 0.6679, 0.982, 0.1143], ["Ga", 0.1368, 0.2068, 0.618], ["O", 0.157, 0.6309, 0.723], ["O", 0.4583, 0.2497, 0.2392], ["O", 0.0344, 0.5527, 0.5542], ["O", 0.268, 0.8439, 0.5404], ["O", 0.4155, 0.2362, 0.3479], ["O", 0.6238, 0.3527, 0.4348], ["Ga", 0.2148, 0.1487, 0.3547], ["O", 0.3086, 0.1361, 0.893], ["O", 0.8486, 0.7134, 0.7732], ["Ga", 0.8209, 0.0966, 0.4222], ["O", 0.0584, 0.8558, 0.7047], ["Ga", 0.3526, 0.4856, 0.3265], ["O", 0.3902, 0.0724, 0.705], ["O", 0.7714, 0.1114, 0.5991], ["Nb", 0.3892, 0.8339, 0.5941], ["O", 0.4288, 0.7038, 0.9002], ["O", 0.8406, 0.577, 0.4949], ["O", 0.6254, 0.7885, 0.2129], ["O", 0.3638, 0.4711, 0.4665], ["O", 0.2027, 0.7635, 0.3739], ["O", 0.7151, 0.6252, 0.6862], ["Ga", 0.5155, 0.5145, 0.6845], ["O", 0.7489, 0.7479, 0.3233], ["Ga", 0.7825, 0.2742, 0.7566], ["O", 0.1898, 0.0036, 0.3991], ["O", 0.1935, 0.6042, 0.4591], ["Ga", 0.8609, 0.8057, 0.71], ["O", 0.4952, 0.5589, 0.6184], ["O", 0.9674, 0.1513, 0.3783], ["O", 0.4068, 0.8466, 0.7676], ["Ga", 0.0502, 0.3265, 0.3458], ["O", 0.5397, 0.3563, 0.6555], ["O", 0.096, 0.7986, 0.4696], ["Ga", 0.3173, 0.5132, 0.5951], ["Ga", 0.6887, 0.0904, 0.5383], ["O", 0.3018, 0.656, 0.6333], ["O", 0.7223, 0.4539, 0.3424], ["O", 0.7612, 0.9757, 0.2914], ["O", 0.9366, 0.9168, 0.4765], ["Nb", 0.0317, 0.1832, 0.737], ["O", 0.6505, 0.4713, 0.8268], ["O", 0.7026, 0.1148, 0.2103], ["O", 0.7939, 0.9164, 0.8385], ["O", 0.663, 0.2286, 0.5094], ["O", 0.7369, 0.7462, 0.5518], ["Ga", 0.9774, 0.0792, 0.5088], ["O", 0.5397, 0.9033, 0.6556], ["Ga", 0.5849, 0.1705, 0.4453], ["O", 0.4953, 0.7613, 0.4397], ["Ga", 0.7403, 0.4737, 0.6643], ["Ga", 0.7157, 0.0064, 0.7989], ["Ga", 0.086, 0.5153, 0.7796], ["O", 0.5454, 0.916, 0.552], ["O", 0.0537, 0.9925, 0.3238], ["O", 0.7366, 0.4037, 0.7283], ["Ga", 0.2125, 0.9608, 0.5871], ["O", 0.7625, 0.1855, 0.6947], ["Nb", 0.4889, 0.4754, 0.8102], ["O", 0.9995, 0.7155, 0.2969], ["Ga", 0.1336, 0.6784, 0.5085], ["Nb", 0.372, 0.7723, 0.8393], ["Ga", 0.5537, 0.3946, 0.3801], ["Nb", 0.5935, 0.7316, 0.3916], ["O", 0.9815, 0.1516, 0.6711], ["O", 0.7579, 0.9172, 0.3949], ["O", 0.279, 0.0161, 0.7892], ["Ga", 0.6225, 0.5672, 0.573], ["O", 0.4283, 0.053, 0.5965], ["Nb", 0.2563, 0.9933, 0.4662], ["Ga", 0.1036, 0.7257, 0.6797], ["O", 0.7455, 0.5008, 0.5912], ["O", 0.9901, 0.0634, 0.5758], ["O", 0.6956, 0.6597, 0.4321], ["Ga", 0.9207, 0.8743, 0.8133], ["Ga", 0.4296, 0.1697, 0.6449], ["O", 0.3408, 0.3543, 0.8507], ["O", 0.6307, 0.1758, 0.3105], ["Nb", 0.7478, 0.0353, 0.6609], ["Ga", 0.3652, 0.6328, 0.481], ["O", 0.5066, 0.7449, 0.3335], ["Ga", 0.62, 0.7649, 0.2784], ["O", 0.2104, 0.5125, 0.3495], ["O", 0.6737, 0.679, 0.9099], ["O", 0.3535, 0.6497, 0.5468], ["O", 0.218, 0.5956, 0.8265], ["O", 0.9416, 0.7384, 0.3891], ["Ga", 0.6776, 0.4076, 0.5033], ["O", 0.2526, 0.33, 0.5647], ["Ga", 0.2193, 0.9789, 0.8547], ["O", 0.206, 0.3896, 0.6471], ["Ga", 0.4998, 0.8032, 0.7173], ["Nb", 0.3076, 0.3049, 0.4976], ["O", 0.2272, 0.0655, 0.5273], ["Nb", 0.1372, 0.8579, 0.3366], ["O", 0.2962, 0.9817, 0.3016], ["Ga", 0.8803, 0.97, 0.3378], ["O", 0.8181, 0.0909, 0.4907], ["O", 0.4265, 0.0027, 0.454], ["Ga", 0.7887, 0.3227, 0.3511], ["O", 0.683, 0.9203, 0.7353], ["O", 0.9043, 0.4463, 0.7973], ["Nb", 0.8802, 0.7365, 0.4558], ["Ga", 0.8758, 0.8693, 0.5918], ["O", 0.2014, 0.189, 0.737], ["O", 0.6255, 0.1295, 0.7878], ["Ga", 0.7922, 0.5277, 0.7813], ["O", 0.1181, 0.3884, 0.744], ["Ga", 0.1351, 0.5852, 0.3939], ["O", 0.4621, 0.5512, 0.2704], ["O", 0.8836, 0.1787, 0.7826], ["O", 0.236, 0.8424, 0.6359], ["O", 0.0346, 0.8796, 0.8603], ["O", 0.5275, 0.4179, 0.528], ["O", 0.011, 0.8154, 0.5868], ["Ga", 0.9385, 0.6179, 0.5868], ["Ga", 0.4472, 0.0376, 0.7648], ["Ga", 0.8353, 0.6439, 0.3324], ["O", 0.4651, 0.4204, 0.7457], ["O", 0.9499, 0.9786, 0.7542], ["O", 0.4225, 0.6146, 0.7118], ["Ga", 0.2083, 0.0285, 0.7248], ["O", 0.8168, 0.8902, 0.6551], ["O", 0.5171, 0.6582, 0.8155], ["O", 0.5739, 0.9136, 0.8486], ["O", 0.2289, 0.1077, 0.6351], ["O", 0.7153, 0.1736, 0.4023], ["Ga", 0.6285, 0.7801, 0.8695], ["Ga", 0.4605, 0.1566, 0.2938], ["O", 0.9642, 0.4235, 0.386], ["O", 0.4903, 0.5185, 0.3737], ["Ga", 0.2339, 0.5303, 0.6913], ["O", 0.1195, 0.223, 0.4766], ["O", 0.2978, 0.8668, 0.8683], ["O", 0.2056, 0.2949, 0.3267], ["O", 0.9409, 0.5795, 0.655], ["O", 0.3554, 0.2038, 0.4528], ["Ga", 0.7491, 0.1303, 0.2747], ["O", 0.9, 0.2901, 0.303], ["H", 0.465, 0.4818, 0.2491], ["H", 0.6776, 0.8882, 0.2065], ["H", 0.5023, 0.2311, 0.2116], ["H", 0.7559, 0.2016, 0.1925], ["H", 0.7711, 0.7055, 0.9064], ["H", 0.3926, 0.1474, 0.9084], ["H", 0.326, 0.267, 0.8695], ["H", 0.3785, 0.6039, 0.9064]]}, "structure_after_r2scan": {"lattice_angstrom": [[11.0, 0.0, 0.0], [-5.5, 9.526, 0.0], [0.0, 0.0, 26.973]], "sites_fractional": [["Mo", 0.157, 0.6163, 0.0547], ["S", 0.8244, 0.2835, 0.9959], ["S", 0.8237, 0.2831, 0.111], ["Mo", 0.3236, 0.9495, 0.0547], ["S", 0.9911, 0.6171, 0.9965], ["S", 0.9899, 0.6158, 0.1124], ["Mo", 0.1572, 0.1161, 0.0545], ["S", 0.8245, 0.7824, 0.997], ["S", 0.8243, 0.7839, 0.1126], ["Mo", 0.3238, 0.4494, 0.0553], ["S", 0.9913, 0.1161, 0.9962], ["S", 0.9899, 0.1162, 0.1121], ["Mo", 0.49, 0.782, 0.0545], ["S", 0.1587, 0.4506, 0.9966], ["S", 0.156, 0.449, 0.1126], ["Mo", 0.4907, 0.2833, 0.0545], ["S", 0.157, 0.9492, 0.9966], ["S", 0.1574, 0.9498, 0.1127], ["Mo", 0.6572, 0.6162, 0.055], ["S", 0.3237, 0.284, 0.9971], ["S", 0.324, 0.2822, 0.1128], ["Mo", 0.824, 0.9495, 0.054], ["S", 0.49, 0.6143, 0.9978], ["S", 0.4905, 0.6163, 0.1131], ["Mo", 0.6572, 0.1157, 0.0534], ["S", 0.3231, 0.783, 0.997], ["S", 0.3239, 0.7828, 0.1126], ["Mo", 0.8238, 0.4501, 0.054], ["S", 0.4894, 0.1161, 0.9963], ["S", 0.4919, 0.1165, 0.112], ["Mo", 0.991, 0.7831, 0.0548], ["S", 0.6568, 0.4505, 0.9964], ["S", 0.6576, 0.4493, 0.1125], ["Mo", 0.9909, 0.2828, 0.0539], ["S", 0.6564, 0.9472, 0.9956], ["S", 0.6572, 0.9497, 0.1112], ["Ga", 0.1343, 0.214, 0.6179], ["O", 0.1563, 0.6405, 0.7224], ["O", 0.4692, 0.2809, 0.2468], ["O", 0.038, 0.5617, 0.5558], ["O", 0.2719, 0.8547, 0.5388], ["O", 0.429, 0.2461, 0.353], ["O", 0.6319, 0.3684, 0.4383], ["Ga", 0.228, 0.1565, 0.3584], ["O", 0.3189, 0.1512, 0.8904], ["O", 0.8472, 0.7223, 0.7743], ["Ga", 0.8207, 0.1054, 0.4222], ["O", 0.0579, 0.8642, 0.7049], ["Ga", 0.3585, 0.4908, 0.327], ["O", 0.387, 0.0775, 0.7053], ["O", 0.7696, 0.1146, 0.5999], ["Nb", 0.3921, 0.8446, 0.5949], ["O", 0.4353, 0.7178, 0.9008], ["O", 0.8427, 0.5886, 0.4989], ["O", 0.6229, 0.793, 0.2138], ["O", 0.364, 0.472, 0.4656], ["O", 0.216, 0.7733, 0.3738], ["O", 0.715, 0.6354, 0.6862], ["Ga", 0.5153, 0.5227, 0.6881], ["O", 0.7562, 0.7561, 0.3244], ["Ga", 0.787, 0.2853, 0.7565], ["O", 0.2025, 0.0094, 0.4023], ["O", 0.1958, 0.6084, 0.4588], ["Ga", 0.861, 0.8152, 0.711], ["O", 0.4883, 0.5582, 0.6208], ["O", 0.9688, 0.1607, 0.3793], ["O", 0.4067, 0.8566, 0.768], ["Ga", 0.0571, 0.3336, 0.3462], ["O", 0.5384, 0.3633, 0.6593], ["O", 0.0989, 0.802, 0.4703], ["Ga", 0.315, 0.5196, 0.5948], ["Ga", 0.6906, 0.0975, 0.5384], ["O", 0.3039, 0.6663, 0.6324], ["O", 0.7315, 0.4641, 0.3439], ["O", 0.7702, 0.9836, 0.2924], ["O", 0.9352, 0.9188, 0.4779], ["Nb", 0.0344, 0.193, 0.7379], ["O", 0.6624, 0.4777, 0.8291], ["O", 0.71, 0.1075, 0.2099], ["O", 0.7968, 0.9302, 0.84], ["O", 0.6674, 0.2389, 0.5114], ["O", 0.7298, 0.7528, 0.555], ["Ga", 0.9786, 0.0844, 0.5085], ["O", 0.5385, 0.9112, 0.6565], ["Ga", 0.589, 0.1848, 0.4465], ["O", 0.4993, 0.7637, 0.4407], ["Ga", 0.7401, 0.4831, 0.6651], ["Ga", 0.7176, 0.0184, 0.7995], ["Ga", 0.0908, 0.5255, 0.7794], ["O", 0.5472, 0.923, 0.5525], ["O", 0.0619, 0.0012, 0.329], ["O", 0.7425, 0.4158, 0.7286], ["Ga", 0.2098, 0.9674, 0.5882], ["O", 0.7684, 0.1968, 0.6947], ["Nb", 0.5081, 0.5, 0.817], ["O", 0.0097, 0.7274, 0.2977], ["Ga", 0.1392, 0.6831, 0.5092], ["Nb", 0.3743, 0.7813, 0.8397], ["Ga", 0.5669, 0.4111, 0.3826], ["Nb", 0.5996, 0.7392, 0.3921], ["O", 0.9822, 0.1576, 0.6722], ["O", 0.7627, 0.9258, 0.3963], ["O", 0.2794, 0.024, 0.79], ["Ga", 0.6183, 0.5738, 0.5755], ["O", 0.4276, 0.0598, 0.5977], ["Nb", 0.2656, 0.9949, 0.4698], ["Ga", 0.1011, 0.7336, 0.6793], ["O", 0.7417, 0.5048, 0.5916], ["O", 0.9894, 0.0704, 0.5757], ["O", 0.7053, 0.6648, 0.4297], ["Ga", 0.9205, 0.884, 0.8142], ["Ga", 0.4275, 0.1775, 0.646], ["O", 0.3534, 0.3809, 0.8553], ["O", 0.6408, 0.1863, 0.3091], ["Nb", 0.7479, 0.0426, 0.6621], ["Ga", 0.3665, 0.6339, 0.4805], ["O", 0.5149, 0.7538, 0.334], ["Ga", 0.6281, 0.7722, 0.2789], ["O", 0.2166, 0.5204, 0.3483], ["O", 0.65, 0.6575, 0.8986], ["O", 0.3538, 0.6553, 0.5461], ["O", 0.224, 0.6045, 0.8256], ["O", 0.9527, 0.7456, 0.3895], ["Ga", 0.6801, 0.4172, 0.5072], ["O", 0.2514, 0.3352, 0.5647], ["Ga", 0.2217, 0.9885, 0.8561], ["O", 0.1977, 0.3975, 0.6456], ["Ga", 0.4993, 0.8109, 0.7187], ["Nb", 0.3109, 0.3085, 0.4987], ["O", 0.2267, 0.0692, 0.5285], ["Nb", 0.1463, 0.8677, 0.3381], ["O", 0.304, 0.9982, 0.3033], ["Ga", 0.8878, 0.9803, 0.3397], ["O", 0.8196, 0.0979, 0.491], ["O", 0.4388, 0.0111, 0.4571], ["Ga", 0.7956, 0.3306, 0.3502], ["O", 0.6835, 0.9302, 0.7359], ["O", 0.9098, 0.4557, 0.7973], ["Nb", 0.8881, 0.7431, 0.456], ["Ga", 0.874, 0.8772, 0.5925], ["O", 0.2044, 0.199, 0.7378], ["O", 0.6281, 0.1402, 0.7865], ["Ga", 0.798, 0.5376, 0.7822], ["O", 0.119, 0.3981, 0.7429], ["Ga", 0.1414, 0.5935, 0.393], ["O", 0.471, 0.5546, 0.2718], ["O", 0.886, 0.188, 0.7829], ["O", 0.2329, 0.8478, 0.6349], ["O", 0.0366, 0.8917, 0.8605], ["O", 0.5261, 0.4254, 0.5298], ["O", 0.008, 0.8224, 0.5868], ["Ga", 0.9354, 0.6248, 0.5853], ["Ga", 0.4481, 0.0473, 0.7652], ["Ga", 0.8446, 0.6541, 0.333], ["O", 0.4775, 0.444, 0.7523], ["O", 0.9511, 0.9873, 0.7549], ["O", 0.4198, 0.6225, 0.7115], ["Ga", 0.2066, 0.0353, 0.7268], ["O", 0.8174, 0.8994, 0.656], ["O", 0.5228, 0.6787, 0.8138], ["O", 0.5752, 0.9288, 0.8485], ["O", 0.2287, 0.1168, 0.6351], ["O", 0.7184, 0.1864, 0.403], ["Ga", 0.6306, 0.7961, 0.8703], ["Ga", 0.4703, 0.171, 0.2965], ["O", 0.9705, 0.4326, 0.3852], ["O", 0.4953, 0.5273, 0.3747], ["Ga", 0.2322, 0.539, 0.6905], ["O", 0.1237, 0.2239, 0.4761], ["O", 0.2952, 0.872, 0.868], ["O", 0.2143, 0.3, 0.3302], ["O", 0.9393, 0.5887, 0.654], ["O", 0.366, 0.2069, 0.4572], ["Ga", 0.7588, 0.1375, 0.2738], ["O", 0.9087, 0.297, 0.3025], ["H", 0.478, 0.4813, 0.2541], ["H", 0.6704, 0.8923, 0.206], ["H", 0.4755, 0.2493, 0.2141], ["H", 0.737, 0.1928, 0.1916], ["H", 0.7453, 0.6787, 0.9042], ["H", 0.3933, 0.1558, 0.9108], ["H", 0.3396, 0.2914, 0.8716], ["H", 0.3895, 0.6186, 0.9085]]}, "definitions": "The barrier for holes is the channel's valence edge less the insulator's, and that for electrons is the insulator's conduction edge less the channel's. By our own rule, the glass's valence edge passes over one filled level for every 20 anions, which in oxides usually puts it 0.2 to 0.7 eV under the highest, and with nitrogen can put it further. Its conduction edge passes over up to as many empty levels that are spread over fewer than ten atoms.", "run_times": ["r²SCAN and HSE06 on the channel in our DFT code, 2 runs (3 to 12 atoms): 8 to 30 s each on 16 vCPUs (AMD EPYC, Intel Xeon).", "melt, quench and vibrations of the glass with PET-MAD, 6 runs (119 atoms): 2,538 to 2,994 s each on 4 vCPUs (AMD EPYC).", "r²SCAN relaxation of the glass in our DFT code, 6 runs (119 atoms): 226 to 784 s each on 16 vCPUs (AMD EPYC).", "levels of the glass in our DFT code, once with HSE06 and twice with dielectric-dependent PBE0, 6 runs (119 atoms): 378 to 863 s each on 16 vCPUs (AMD EPYC, Intel Xeon).", "melt and quench of the film with PET-MAD, 16 runs (147 atoms): 2,465 to 3,676 s each on 4 vCPUs (AMD EPYC).", "relaxation of the sheet on the film with PET-MAD and D3, 16 runs (183 atoms): 520 to 2,591 s each on 4 vCPUs (AMD EPYC).", "r²SCAN+rVV10 relaxation of the stack in our DFT code, 16 runs (183 atoms): 68 to 281 s each on 16 vCPUs (AMD EPYC, Intel Xeon)."]}